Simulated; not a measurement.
{"formula": "LiLa2SbO6", "space_group": "P2_1/c", "property": "orbital make-up of the electronic states", "method": {"name": "r²SCAN, with Löwdin's projections of the states", "program": "our DFT code", "known_error": "In our tests on 61 crystals, our DFT code and VASP agreed within 0.05 eV on a centre and 1 point on a share nine times in ten, but another choice of orbitals often changes a share by 10 to 60% of itself, and typically moves a centre by 0.1 eV, or by 0.3 for an early metal's d and 0.7 for a metal's p."}, "notes": ["Our DFT code projects the states on free atoms' orbitals, made orthogonal by Löwdin's method, and our own script averages over energy, so counts and shares are approximate.", "A shell's centre is the mean energy of the middle 80% of its filled states, over all its element's atoms, and its marks are the means around their 10% and 90% points. Its count includes its share of the bonds, so a formally empty shell has one too.", "What a shell has below the lowest energy that is counted, as in the 2s bands of N, O and F, is left out, so its count can be short.", "Energies are from the valence-band top, and states are counted down to −12 eV, or −17 for Sb 5s. A shell may have gaps between its marks, so its centre is a mean and needn't be a level. Weight in a distant band can pull a mark far out, and the centre too.", "The shares of the highest filled and the lowest empty state are means over any states that are degenerate with them. Those within 0.3 eV can differ, since a flatter band nearby can outweigh that state.", "The rest of the states lies in shells that aren't named, such as most elements' outer s, or in no orbital, as between the atoms. At the lowest empty state it is so large that the named shells are a poor description. Most metals' empty p shells aren't projected on, so their neighbours' counts and shares take in part of that weight.", "The d shell of La is wide enough to take in part of the neighbours' states, so its weight in the filled states can be too high.", "The f shell of La is empty in the free atom, so its count is mixed in from other states, and its weight in the filled states depends much on the projection.", "r²SCAN puts the empty f levels of La too low, so their share of the lowest empty states can be too high.", "These states are calculated without spin–orbit coupling, which would split Sb 5p.", "The remaining notes are on the crystal's structure and ground state.", "The gap in r²SCAN is typically 20 to 30% too narrow, by our tests."], "structure": {"cell": {"a": 5.625, "b": 5.734, "c": 9.744, "beta": 125.01}, "sites": [["Li", "2a", 0, 0, 0], ["La", "4e", 0.2383, 0.0452, 0.749], ["Sb", "2d", 0.5, 0, 0.5], ["O", "4e", 0.1725, 0.1969, 0.4549], ["O", "4e", 0.2566, 0.718, 0.4507], ["O", "4e", 0.349, 0.0264, 0.2598]], "relaxed_in": "r²SCAN", "starting_structure": "a measured one from the Crystallography Open Database"}, "values": {"filled_shells": {"La 5d": {"electrons_per_atom": 1.1, "centre_eV": -2.09, "lower_mark_eV": -4.1, "upper_mark_eV": -0.8}, "La 4f": {"electrons_per_atom": 0.2, "centre_eV": -1.26, "lower_mark_eV": -3.4, "upper_mark_eV": -0.3}, "Sb 5s": {"electrons_per_atom": 0.7, "centre_eV": -7.05, "lower_mark_eV": -8.5, "upper_mark_eV": -6.8}, "Sb 5p": {"electrons_per_atom": 1.0, "centre_eV": -3.91, "lower_mark_eV": -4.3, "upper_mark_eV": -3.1}, "O 2p": {"electrons_per_atom": 4.9, "centre_eV": -1.58, "lower_mark_eV": -4.1, "upper_mark_eV": -0.4}}, "shares_within_0.3_eV_of_the_valence_band_top_percent": {"O 2p": 93, "La 5d": 2, "La 4f": 1, "the rest": 3}, "shares_within_0.3_eV_of_the_conduction_band_bottom_percent": {"La 4f": 29, "Sb 5s": 21, "O 2p": 19, "La 5d": 5, "the rest": 26}, "shares_of_the_highest_filled_state_percent": {"O 2p": 94, "La 5d": 1, "La 4f": 1, "the rest": 4}, "shares_of_the_lowest_empty_state_percent": {"Sb 5s": 22, "O 2p": 21, "La 4f": 15, "La 5d": 1, "the rest": 42}}, "ground_state": {"method": "r²SCAN", "program": "our DFT code", "energy_above_hull_meV_per_atom": 0, "magnetic_order": "none"}, "run_times": {"this_property": ["Our DFT code, r²SCAN single point with density of states (20 atoms, 100 k-points, 700-point k-mesh for the density of states): 93 s on 16 vCPUs (Intel Xeon)."]}}